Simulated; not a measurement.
{"formula": "La4Sn2Sb", "space_group": "I-42d", "property": "magnetic moments under pressure", "method": {"name": "r²SCAN, from cells of slightly less and more volume with the shape and atoms relaxed, at 0 K", "program": "dft", "known_error": "In our tests of r²SCAN on three strongly magnetic metals, the net moment's fall with pressure was within 12% of the measured one in two of them, but three times too small in YFe₂, and in 29 crystals whose d ln m/d ln V was 1 or more, another meta-GGA found no magnetic order in half, and typically differed by a factor of two in the rest."}, "notes": ["The values leave out spin–orbit coupling."], "caution": "The crystal's structure or ground state is in some doubt; see the notes after the results.", "structure": {"cell": {"a": 9.813, "c": 9.794}, "sites": [["La", "16e", 0.0708, 0.1807, 0.3061], ["Sn", "8d", 0.3741, 0.25, 0.125], ["Sb", "4a", 0, 0, 0]], "relaxed_in": "r²SCAN", "starting_structure": "a calculated one, made by putting other elements into a structure from the Materials Project or the Crystallography Open Database and relaxing it with the learned potential PET-OMat"}, "values": {"log_moment_slope_with_log_volume": 5.97, "hydrostatic_bulk_modulus_GPa": 50.8}, "ground_state": {"method": "r²SCAN", "program": "dft", "energy_above_hull_meV_per_atom": 2, "magnetic_order": "ferromagnetic", "kind_of_order_is_decided_in_this_method": false}, "notes_on_the_results": {"notes": ["With 2% less and more volume (steps of 0.02 in ln V), and the shape and atoms relaxed, in the same magnetic order, the pressure changes by +1.06 and −0.97 GPa, which is a bulk modulus of 50.8 GPa. Each 1% of volume changes a by 0.33% and c by 0.34%.", "The integral of the spin density's size, which is 0.12 μB per atom, changes by −14.20% when squeezed and by +9.66% when stretched, so d ln m/d ln V is 5.97. The net moment changes by −0.099 and +0.066 μB per formula unit.", "The remaining notes are on the crystal's structure and ground state.", "The magnetic order is undecided, since the lowest states are too close to rank with confidence. DFT often gives a metal weak moments that the real one lacks, so this one's may not be real."]}, "run_times": {"this_property": ["r²SCAN relaxation in a fixed cell, 5 runs (14 atoms, 192 k-points, spin-polarised): from 47 s (2 steps) to 2.3 min (4 steps) on 16 vCPUs (AMD EPYC), summing to 7.3 min."]}}